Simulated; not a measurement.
{"material": "A free film of wurtzite (P6₃mc) ZnO with (10-10) faces, 6 layers of cations thick, at +2% biaxial strain, bare", "series": ["A free film of wurtzite (P6₃mc) ZnO with (10-10) faces, 6 layers of cations thick, bare. What changes is the strain.", "A free film of a compound in the phase wurtzite (P6₃mc) with (10-10) faces, 6 layers of cations thick, at +2% biaxial strain, bare. What changes is the compound."], "method": "Plane-wave PAW DFT in VASP 6.6.1, with static nuclei and a 600 eV cutoff, on a neutral periodic film of Zn12O12 with 14 Å of vacuum and a dipole correction. It was cut from the crystal's r²SCAN+rVV10 structure (indexed on a cell of 3.231, 3.231 and 5.200 Å at 90.0°, 90.0° and 120.0°), with a face of 3.295 × 5.304 Å at 90.0°. Energies are on a 3×3 k-mesh that is shifted off Γ. Levels are on a 6×4 one with Γ, which can miss a band's edge, and so are HSE06's energies, as differences from r²SCAN+rVV10's. One-shot HSE06 is HSE06's energy and levels on r²SCAN+rVV10's orbitals, without self-consistency. There is no vibrational energy, substrate or electrode. The learned potential PET-MAD, with an electrostatic term of ours, relaxed 252 arrangements of a face on 2 cuts of the crystal, with the inside held, and then 35 whole films. With its steps, r²SCAN+rVV10 relaxed 3 structures, and this is the lowest that keeps the phase. The others ended +0.02 and +0.03 eV from it. No larger cell was searched, and no other phase unless the film fell into it. Every atom was free, with no symmetry. The other functionals' values are single points on that structure and on its crystal's. By our own marks, a film keeps its phase if at most a twentieth of its middle layers' bonds break, as few are new, and as vectors they lie within 0.28 Å of the crystal's on average. A bond that moves by over 1.2 Å counts as broken.", "known_errors": ["r²SCAN+rVV10's bare surface energies, as means over Wulff shapes, against 17 measured on oxides, nearly all by calorimetry on powders: 28% off on average (our mark is 25%), and 7 are too large in size; the changes between them are 79% off (mark 50%), and 37 of 49 go the right way. This missed our marks. The measurements disagree too: monoclinic ZrO2 has 3.45 J/m² by its heat of solution (Radha et al., 2009), and 1.93 by that of adsorbing water (Drazin and Castro, 2015).", "r²SCAN+rVV10's shifts of the outer atoms, against 18 from diffraction on TiO2, Al2O3, MgO and ZnO: 64% off on average (our mark is 40%), and 12 are too large in size; 16 of 18 have the right sign. This missed our marks.", "The crystals' ionisation energies in HSE06, one-shot or self-consistent, against 9 from photoemission on oxides and GaN: 7% off on average (our mark is 10%), and 3 are too large in size; the changes between them are 71% off (mark 50%), and 24 of 27 go the right way. This missed our marks.", "A search with twice the effort, from another seed, found a lower form, by over 0.02 J/m², in 0 of 40 bare films that keep their phase. The largest gain was 0.00 J/m², or 0% of their mean surface energy.", "The records give the forms so found, but a film with no such start may have missed as much.", "In PBEsol, Quantum ESPRESSO's energies for each area differ from VASP's by 1.1% on average, in 82 of our bare films.", "On average over the 27 of our bare ZnO films that had both, one-shot HSE06 differs from self-consistent HSE06 by 0.4% in the energy for each area, +0.32 eV (+5.0%) in the ionisation energy and +0.09 eV (+3.4%) in the gap."], "thickness_at_the_crystal's_density_nm": 1.64, "r²SCAN+rVV10_phase": "Of the 24 bonds that its middle has as cut, it has broken 0, and it has made 0 new. As vectors they lie 0.02 Å from the crystal's. The coordination there is 4.0. So it keeps its phase.", "energies": {"about": "The film's energy over that of its crystal under the same strain, for the area of its two faces, so it's their mean.", "surface_energy_J_per_m2": {"r²SCAN+rVV10": 1.191, "r²SCAN": 1.021, "PBEsol": 0.911, "LDA": 1.036, "one-shot HSE06": 0.914, "spread_as_percent_of_the_main_value": 24}, "the_compound's_usual_phase": "wurtzite (P6₃mc)", "the_film's_energy_over_that_phase's_crystal_meV_per_cation": {"r²SCAN+rVV10": 227.7, "r²SCAN": 193.8, "PBEsol": 174.6, "LDA": 210.7, "one-shot HSE06": 172.9}, "its_own_crystal's_part_of_that_meV_per_cation": {"r²SCAN+rVV10": 11.2, "r²SCAN": 8.3, "PBEsol": 9.0, "LDA": 22.3, "one-shot HSE06": 6.8}}, "r²SCAN+rVV10_stress": {"about": "The film's stress beyond its crystal's, as the mean of its two faces. It's positive where a face would shrink, and x is along the cell's first axis.", "surface_stress_N_per_m": {"xx": -1.3, "yy": -1.18, "xy": 0.0}, "the_crystal's_own_GPa": {"xx": 3.39, "yy": 4.12, "xy": 0.01}}, "r²SCAN+rVV10_polarisation": {"cations'_mean_shift_against_the_anions_along_x_y_and_the_normal_A": {"in_the_crystal": [0.0, 0.666, 0.0], "in_the_film's_middle": [0.001, 0.667, 0.0]}, "about_that_shift": "The film's is the crystal's, plus the mean change in each middle cation's offset from the centre of the 5 anions that are its nearest in the unstrained crystal.", "that_shift_in_the_middle_along_the_crystal's_as_percent_of_it": 100}, "levels_eV": {"the_top's_vacuum_over_the_bottom's": {"r²SCAN+rVV10": -0.01, "r²SCAN": -0.01, "PBEsol": -0.01, "LDA": -0.01}, "about_the_edges": "Against the vacuum beside each face. The film's own edges are its last filled and first empty levels, wherever in the film they lie. The crystal's edges are those of the bulk, placed by the mean potential at the middle layers' cations, so they leave out surface states and confinement.", "the_film's_own_edges": {"r²SCAN+rVV10": {"top": {"ionisation_energy": 5.93, "electron_affinity": 4.76}, "bottom": {"ionisation_energy": 5.94, "electron_affinity": 4.77}, "gap": 1.17}, "one-shot HSE06": {"top": {"ionisation_energy": 7.01, "electron_affinity": 4.51}, "bottom": {"ionisation_energy": 7.02, "electron_affinity": 4.52}, "gap": 2.5}}, "the_crystal's_edges": {"r²SCAN+rVV10": {"top": {"ionisation_energy": 6.13, "electron_affinity": 5.04}, "bottom": {"ionisation_energy": 6.14, "electron_affinity": 5.05}, "gap": 1.09}, "one-shot HSE06": {"top": {"ionisation_energy": 7.17, "electron_affinity": 4.72}, "bottom": {"ionisation_energy": 7.18, "electron_affinity": 4.73}, "gap": 2.46}}}, "r²SCAN+rVV10_structure": {"about": "Coordinations are Hoppe's effective ones, with their weighted bond lengths. An anion's charge is Bader's, with its hydrogens'. A face's anions are those down to 1.2 Å under its outer layer of cations.", "space_group_within_0.05_A": "Pmc2_1", "its_cut_leaves_two_like_faces": true, "the_crystal": {"coordination": 4.0, "bond_A": 1.98, "bader_charge_e": 1.26, "anions": ["2 O on 4 cations at 1.98 Å, -1.26 e"]}, "layers_of_cations_from_the_top": {"coordination": [3.4, 4.0, 4.0, 4.0, 4.0, 3.4], "bond_A": [1.932, 1.98, 1.98, 1.98, 1.98, 1.932], "bader_charge_e": [1.25, 1.26, 1.26, 1.26, 1.26, 1.25]}, "spacings_between_them_A": [2.631, 2.715, 2.724, 2.715, 2.631], "their_changes_from_the_crystal's_percent": [-3.7, -0.6, -0.3, -0.6, -3.7], "each_face's_anions_and_any_foreign_ones_inside": {"top": ["1 O on 3 cations at 1.89 Å, -1.23 e", "1 O on 4 cations at 1.97 Å, -1.25 e"], "bottom": ["1 O on 3 cations at 1.89 Å, -1.23 e", "1 O on 4 cations at 1.97 Å, -1.25 e"]}, "cell_A": [[3.295, 0.0, 0.0], [0.0, 5.304, 0.0], [0.0, 0.0, 28.4]], "fractional_positions": {"O": "0.0016 0.8787 0.7542; 0.5016 0.3758 0.7251; 0.5028 0.8750 0.6597; 0.0025 0.3736 0.6287; 0.0036 0.8748 0.5634; 0.5036 0.3746 0.5327; 0.5036 0.8750 0.4672; 0.0036 0.3755 0.4365; 0.0027 0.8752 0.3712; 0.5029 0.3771 0.3403; 0.5019 0.8792 0.2749; 0.0018 0.3824 0.2458", "Zn": "0.0016 0.5341 0.7439; 0.5016 0.0008 0.7286; 0.5025 0.5034 0.6574; 0.0028 0.9974 0.6298; 0.0036 0.5009 0.5629; 0.5036 0.0000 0.5330; 0.5037 0.5003 0.4670; 0.0037 0.0016 0.4371; 0.0030 0.4991 0.3703; 0.5027 0.0055 0.3426; 0.5018 0.5043 0.2714; 0.0019 0.0379 0.2561"}}, "run_times": ["a crystal's r²SCAN+rVV10 relaxation in VASP, with steps from PET-MAD, 2 runs (4 atoms): 283 to 417 s each on 8 vCPUs (AMD EPYC).", "a search of the faces with the learned potential PET-MAD, 3 runs (24 atoms): 69 to 107 s each on 16 vCPUs (AMD EPYC, Intel Xeon).", "a film's r²SCAN+rVV10 relaxation in VASP, with steps from PET-MAD, 3 runs (24 atoms): 415 to 517 s each on 16 vCPUs (AMD EPYC, Intel Xeon).", "relaxations with the learned potential PET-MAD (24 atoms): 13 s on 8 vCPUs (AMD EPYC).", "a film's single points in VASP, in r²SCAN+rVV10, r²SCAN, PBEsol and the LDA, with Bader's charges by critic2 (24 atoms): 534 s on 16 vCPUs (AMD EPYC).", "a film's one-shot HSE06 single point in VASP, after one in r²SCAN+rVV10 (24 atoms): 786 s on 16 vCPUs (AMD EPYC).", "a crystal's single points in VASP, in r²SCAN+rVV10, r²SCAN, PBEsol and the LDA, with Bader's charges by critic2, 3 runs (4 atoms): 134 to 258 s each on 8 vCPUs (AMD EPYC, Intel Xeon).", "a crystal's one-shot HSE06 single point in VASP, after one in r²SCAN+rVV10, 3 runs (4 atoms): 348 to 432 s each on 8 vCPUs (AMD EPYC)."]}